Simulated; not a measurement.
{"formula": "Er6Co2Ga", "space_group": "Immm", "property": "electric field gradients and quadrupole couplings", "method": {"name": "r²SCAN", "program": "our DFT code", "known_error": "In our tests on 74 crystals, none a known magnet or with a U, 83 quadrupole couplings lay typically 10% from the measured ones, but small ones can be far off, and in four salts with nearly degenerate d orbitals Fe's Mössbauer splittings were mostly 1.6 to 3 times too large."}, "notes": ["The gradients are for atoms at rest. Vzz is the tensor's principal value of largest size. A coupling is the size of eQVzz/h, for the isotope's tabulated quadrupole moment Q (Stone, IAEA, INDC(NDS)-0833, 2021). A site's number counts its element's sites in the structure's order.", "The gradients are those of the magnetic state, whose order, uneven filling of the orbitals or slight distortion can give a site a gradient or an asymmetry that the structure's symmetry forbids. Where it makes a site's atoms differ, the largest is given. An NQR line leaves out the hyperfine field of that order, which would split it.", "In our tests on five metals of lanthanides with 4f in the core, each relaxed in both codes, our DFT code's and VASP's gradients at atoms other than the lanthanide and Pt differed by up to a quarter, and small ones and their asymmetries by more.", "Any hyperfine field from the 4f moments of Er is left out.", "The remaining notes are on the crystal's structure and ground state.", "Er is calculated as trivalent, with its 4f electrons held in the core, so their moment and levels are left out. Its PAW file is pslibrary's, regenerated with an added f projector that was set by agreement with VASP.", "r²SCAN puts the magnetic metals Cr, Fe and Co too low in energy beside many of their compounds, so one that has been made can seem unstable, most of all where that element is among its competing phases.", "r²SCAN can give a metal moments that are too large, or that the real one lacks, and can choose the wrong order."], "caution": "Some of these results are doubtful; see the notes after them.", "values": {"sites": {"Er1": {"Vzz_1e21_V_per_m2": null}, "Er2": {"Vzz_1e21_V_per_m2": null}, "Er3": {"Vzz_1e21_V_per_m2": null}, "Co1": {"Vzz_1e21_V_per_m2": -2.14, "asymmetry": 0.14, "isotope": "59Co", "quadrupole_coupling_size_MHz": 21.7, "highest_NQR_line_MHz": 4.64}, "Co2": {"Vzz_1e21_V_per_m2": 5.23, "asymmetry": 0.72, "isotope": "59Co", "quadrupole_coupling_size_MHz": 53.1, "highest_NQR_line_MHz": 10.8}, "Ga1": {"Vzz_1e21_V_per_m2": -2.13, "asymmetry": 0.65, "Vzz_axis": "along c", "isotope": "69Ga", "quadrupole_coupling_size_MHz": 8.81, "highest_NQR_line_MHz": 4.7}, "Ga2": {"Vzz_1e21_V_per_m2": 0.95, "asymmetry": 0.95, "Vzz_axis": "along b", "isotope": "69Ga", "quadrupole_coupling_size_MHz": 3.92, "highest_NQR_line_MHz": 2.24}}}, "structure": {"cell": {"a": 9.224, "b": 9.359, "c": 9.703}, "sites": [["Er", "8l", 0, 0.2957, 0.2308], ["Er", "8m", 0.1993, 0, 0.182], ["Er", "8n", 0.2847, 0.316, 0], ["Co", "4g", 0, 0.1218, 0], ["Co", "4i", 0, 0, 0.3878], ["Ga", "2b", 0, 0.5, 0.5], ["Ga", "2d", 0.5, 0, 0.5]], "relaxed_in": "r²SCAN", "starting_structure": "a calculated one from the Materials Project"}, "ground_state": {"method": "r²SCAN", "program": "our DFT code", "energy_above_hull_meV_per_atom": 15, "magnetic_order_without_4f_moments": "ferrimagnetic", "kind_of_order_is_decided_in_this_method": false}, "notes_on_the_results": {"notes": ["In 10²¹ V/m², Vzz comes out as +13.4 (asymmetry 0.44) at Er1, +5.95 (asymmetry 0.43) at Er2 and −17.6 (asymmetry 0.10) at Er3. That isn't given as a value, since the 4f electrons are frozen as a round shell, which leaves out their own gradient.", "By Löwdin's projections, Ga1's p orbital along the axis of Vzz holds 0.96 electrons, and the two across it 0.92 each on average; Ga2's p orbital along the axis of Vzz holds 0.87 electrons, and the two across it 0.90 each on average. These counts move charge from anions to cations, so they compare only between sites with like neighbours, and to about 0.03 electron. In our tests an imbalance of under 0.2 electron followed the gradient poorly.", "At Co1 and Co2, a coarser mesh of k-points may change the gradient by up to a quarter, or by 0.04 × 10²¹ V/m² where it is small.", "Where the asymmetry is near 1, Vzz's sign and axis say little.", "The remaining notes are on the crystal's structure and ground state.", "The magnetic order is undecided, since the lowest states are too close to rank with confidence."]}, "run_times": {"this_property": ["Our DFT code, r²SCAN single point with electric field gradients, 2 runs (18 atoms, spin-polarised): 1.8 min (6×6×6 k-mesh) and 3.4 min (500 k-points) on 16 vCPUs (AMD EPYC).", "Our DFT code, r²SCAN single point (18 atoms, 6×6×6 k-mesh, spin-polarised): 2.4 min on 16 vCPUs (AMD EPYC).", "Together these used 2.0 vCPU-hours."]}}